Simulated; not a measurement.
{"formula": "CsLaMo2O8", "space_group": "P-3m1", "property": "relaxed structure and formation energy", "method": {"name": "r²SCAN", "program": "dft", "known_error": "On oxides and halides in our tests, it missed measured formation enthalpies by 0.07 eV per atom and volumes by 1% on average. Its competing phases and elements may have used any of our builds. Put on one zero, their energies agreed within 0.13 meV per atom in nine of ten, but about one magnetic run in fifty ended in another state."}, "notes": ["The hull is built from a list of measured and predicted phases of these elements, in the same method. Most of those were relaxed by a learned potential and then loosely by DFT, which in a few left the potential's cell as it was.", "In our tests the cohesive energies of 22 transition metals missed by 0.4 eV per atom on average, and a compound carries its elements' errors in proportion.", "A label such as O1 counts that element's sites, in the structure's order.", "The formation energy is relative to bcc Cs, double hcp La, bcc Mo and O₂ molecules.", "In a wide-gap oxide of Ti, V, Nb, Ta, Mo or W, the gap in r²SCAN is typically 0 to 15% below the measured edge of absorption, by our tests."], "structure": {"cell": {"a": 6.15, "c": 8.357}, "sites": [["Cs", "1a", 0, 0, 0], ["La", "1b", 0, 0, 0.5], ["Mo", "2d", "1/3", "2/3", 0.2497], ["O", "2d", "1/3", "2/3", 0.0437], ["O", "6i", 0.1751, 0.8249, 0.3193]], "relaxed_in": "r²SCAN", "before_relaxation": {"source": "a calculated one from the Open Quantum Materials Database", "space_group": "P-3m1", "cell": {"a": 6.081, "c": 8.098}, "sites": [["Cs", "1a", 0, 0, 0], ["La", "1b", 0, 0, 0.5], ["Mo", "2d", "1/3", "2/3", 0.2368], ["O", "2d", "1/3", "2/3", 0.0207], ["O", "6i", 0.1728, 0.8272, 0.3118]]}}, "values": {"formation_energy_eV_per_atom": -2.598, "energy_above_hull_meV_per_atom": 45, "cohesive_energy_eV_per_atom": 5.81, "band_gap_eV": 4.61, "gap_is_direct": false, "least_direct_gap_eV": 4.66, "density_g_per_cm3": 3.59, "volume_Å3_per_atom": 22.81, "magnetic_order": "none", "dimensions_of_bonding": 3, "is_polar": false, "nearest_neighbours_Å": {"Mo–O": 1.72, "La–O": 2.4, "Cs–O": 3.26}, "neighbours": {"Cs": "12 O (6 at 3.26 and 6 at 3.57 Å)", "La": "6 O at 2.40 Å [LaO₆ octahedron, angles 85 to 95°]", "Mo": "4 O (1 at 1.72 and 3 at 1.78 Å) [MoO₄ tetrahedron]", "O1": "1 Mo at 1.72 Å and 3 Cs at 3.57 Å", "O2": "1 Mo at 1.78 Å, 1 La at 2.40 Å and 1 Cs at 3.26 Å"}, "lowest_mixture_of_other_formulas": [{"formula": "Cs3LaMo3O12", "space_group": "Pnma", "share_of_atoms": 0.528, "formation_energy_eV_per_atom": -2.509, "structure_is_from": "the Materials Project"}, {"formula": "La2Mo3O12", "space_group": "C2/c", "share_of_atoms": 0.472, "formation_energy_eV_per_atom": -2.736, "structure_is_from": "the Materials Project"}], "energy_above_that_mixture_meV_per_atom": 19}, "notes_on_the_results": {"notes": ["DFT reaches this structure both by itself and after a learned potential has taken the relaxation's first steps. No distortion of lower symmetry was looked for, except any that an order of spins or orbitals brings, so the crystal may be unstable against one.", "Through its 6 O, La shares corners with 6 Mo. Through its 4 O, Mo shares corners with 3 La. That count leaves out Cs.", "The crystal lies 45 meV per atom above another structure of this formula, one from our own calculations in space group P4/nnc. That structure has a formation energy of −2.643 eV per atom and 17.3 Å³ per atom, and is listed with 24 atoms in its primitive cell. On its own mesh of k-points, that structure's gap is 4.3 eV in r²SCAN.", "The relaxed crystal is itself among the listed phases, one built by analogy with a form of CsYMo₂O₈.", "No moments survive from a start with parallel spins.", "The band gap is indirect, from M to Γ. The least direct gap lies at Γ."]}, "run_times": {"relaxation_and_ground_state": ["The learned potential PET-MAD, first guess at the structure, which DFT may not use (12 atoms): 10 s on 4 vCPUs (Intel Xeon).", "r²SCAN single point, 3 runs (12 atoms): from 9 s (36 k-points, spin-polarised) to 11 s (144 k-points) on 4 vCPUs (AMD EPYC), summing to 30 s.", "r²SCAN relaxation, 2 runs (12 atoms, 36 k-points): 12 s (5 steps) and 12 s (6 steps) on 4 vCPUs (AMD EPYC).", "r²SCAN single point with band energies, 2 runs (12 atoms, 36 k-points): 7 s (bands at 10 k-points) and 14 s (bands at 46 k-points) on 4 vCPUs (AMD EPYC).", "Together these used 5.7 vCPU-minutes."]}}